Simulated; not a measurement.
{"formula": "SrRhAl2", "space_group": "Cmcm", "property": "relaxed structure and formation energy", "method": {"name": "r²SCAN", "program": "dft", "known_error": "On alloys and other crystals with few anions or none in our tests, it missed measured formation enthalpies by 0.05 eV per atom and volumes by 1.5% on average. Its competing phases and elements may have used any of our builds. Put on one zero, their energies agreed within 0.13 meV per atom in nine of ten, but about one magnetic run in fifty ended in another state."}, "notes": ["A learned potential took the relaxation's first steps, and DFT finished it. No distortion of lower symmetry was looked for, except any that an order of spins or orbitals brings, so the crystal may be unstable against one.", "The hull is built from a list of measured and predicted phases of these elements, in the same method. Most of those were relaxed by a learned potential and then loosely by DFT, which in a few left the potential's cell as it was.", "In our tests the cohesive energies of 22 transition metals missed by 0.4 eV per atom on average, and a compound carries its elements' errors in proportion.", "The states at the Fermi level are averaged over about 0.1 eV.", "The formation energy is relative to fcc Sr (ferromagnetic in r²SCAN, unlike the real metal; the moments lower that metal by about 8 meV per Sr atom), fcc Rh and fcc Al.", "Our list of phases has no other structure of this formula, so none was compared."], "values": {"formation_energy_eV_per_atom": -0.681, "energy_above_hull_meV_per_atom": 31, "cohesive_energy_eV_per_atom": 4.29, "band_gap_eV": 0.0, "states_at_fermi_level_per_eV_per_atom": 0.49, "unenhanced_sommerfeld_coefficient_mJ_per_K2_per_mol_of_atoms": 1.15, "density_g_per_cm3": 4.6, "volume_Å3_per_atom": 22.08, "magnetic_order": "none", "dimensions_of_bonding": 3, "is_polar": false, "nearest_neighbours_Å": {"Rh–Al": 2.53, "Sr–Rh": 3.04}, "neighbours": {"Sr": "3 Rh (1 at 3.04 and 2 at 3.42 Å), 10 Al (2 at 3.35, 4 at 3.49 and 4 at 3.67 Å) and 2 Sr at 3.81 Å", "Rh": "6 Al (2 at 2.53 and 4 at 2.54 Å) and 3 Sr (1 at 3.04 and 2 at 3.42 Å)", "Al": "3 Rh (1 at 2.53 and 2 at 2.54 Å), 3 Al (2 at 2.73 and 1 at 2.74 Å) and 5 Sr (1 at 3.35, 2 at 3.49 and 2 at 3.67 Å)"}, "lowest_mixture_of_other_formulas": [{"formula": "RhAl", "space_group": "Pm-3m", "share_of_atoms": 0.5, "formation_energy_eV_per_atom": -1.167, "structure_is_from": "the Materials Project"}, {"formula": "Sr8Al7", "space_group": "P2_13", "share_of_atoms": 0.312, "formation_energy_eV_per_atom": -0.244, "structure_is_from": "the Materials Project"}, {"formula": "Sr4Al5", "space_group": "P6_3/mmc", "share_of_atoms": 0.188, "formation_energy_eV_per_atom": -0.282, "structure_is_by_analogy": true}], "energy_above_that_mixture_meV_per_atom": 31}, "structure": {"cell": {"a": 4.225, "b": 11.455, "c": 7.299}, "sites": [["Sr", "4c", 0, 0.0471, 0.25], ["Rh", "4c", 0, 0.782, 0.25], ["Al", "8f", 0, 0.3142, 0.0625]], "relaxed_in": "r²SCAN", "before_relaxation": {"source": "a calculated one from the Alexandria database", "space_group": "Cmcm", "cell": {"a": 4.241, "b": 11.424, "c": 7.328}, "sites": [["Sr", "4c", 0, 0.0492, 0.25], ["Rh", "4c", 0, 0.7826, 0.25], ["Al", "8f", 0, 0.3178, 0.0612]]}}, "notes_on_the_results": {"notes": ["The relaxed crystal is itself among the listed phases, one built by analogy with a form of SrRhIn₂.", "No lower state came from starting with parallel or opposed spins."]}, "run_times": {"relaxation_and_ground_state": ["The learned potential PET-MAD, first guess at the structure, which DFT may not use (8 atoms): 10 s on 4 vCPUs (Intel Xeon).", "r²SCAN single point, 6 runs (8 atoms): from 8 s (192 k-points, light settings) to 16 s (192 k-points, spin-polarised, light settings) on 4 vCPUs (AMD EPYC), summing to 74 s.", "r²SCAN single point, 4 runs (16 atoms, 96 k-points, spin-polarised, light settings): 7 to 11 s each on 16 vCPUs (AMD EPYC), summing to 36 s.", "r²SCAN relaxation (8 atoms, 240 k-points, 5 steps): 12 s on 16 vCPUs (AMD EPYC).", "r²SCAN single point with band energies (8 atoms, 240 k-points, bands at 244 k-points): 6 s on 16 vCPUs (AMD EPYC).", "Together these used 20 vCPU-minutes."]}}